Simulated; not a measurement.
{"reaction": "As(NiPr2)3 → As(NiPr2)2 + NiPr2", "what": "Loss of NiPr2 from tris(diisopropylamino)arsine as a radical, in the gas", "ligands": {"NiPr2": "diisopropylamido"}, "about": "Each species is calculated as one uncharged molecule in vacuum, in its lowest form found, whatever its form in a real solid, liquid or vapour. Molecules are chosen to fill series, and some have never been made.", "series": ["Loss of NiPr2 from M(NiPr2)3 as a radical, in the gas", "Loss of X from AsX3 as a radical, in the gas", "Loss of NiPr2 from As(NiPr2)Z2 as a radical, in the gas"], "method": {"program": "The DFT code, in Gaussian basis sets, with all electrons and scalar relativity (X2C).", "structures": "Shapes, conformers and spins were searched with the learned potential OrbMol-v2. The lowest few of each spin were then relaxed in PBE0-D3(BJ), which also gave the harmonic vibrations. That used x2c-TZVPPall on C and H, and the energies' basis on other atoms.", "energies": "Single points on those structures, each with a search for lower electronic states, in x2c-TZVPPall (quadruple zeta from K on) with added diffuse functions, and with no counterpoise correction. Open shells are unrestricted, and so is a singlet where that lowers it. Each species has the spin that is lowest in ωB97M-V, which is the main method. ωB97M(2) is a double hybrid.", "thermal_terms": "An ideal gas at 1 bar, of rigid rotors with PBE0-D3(BJ)'s unscaled harmonic vibrations. The entropy of modes under about 100 cm⁻¹ is damped by Grimme's formula. Only one conformer counts, so entropies and free energies of floppy molecules are rough. All the methods share these terms, and the spin–orbit shift.", "charges_and_bond_orders": "Intrinsic charges and spin populations come from the DFT code's own form of intrinsic atomic orbitals, and bond orders are Wiberg–Mayer indices in similar orbitals.", "spin_orbit_coupling": "Only degenerate radicals' first-order lowering is counted, from their PBE0 orbitals, or for a free atom from the DFT code's built-in PBE atom."}, "check_against_measurements": "This reaction counts as unchecked, as the check had too few cases like it. On 36 measured main-group bond enthalpies (nearly all to H, halogens or alkyls, and none of them to Ga or In), ωB97M-V is off by a mean of 10 kJ/mol (3.1%), and passes the marks that were set beforehand.", "check_of_the_search": "Of 139 random reactions that were searched again, with 2.5 times the effort and other random starts, 0 of 263 species and 2 of 32 saddles came out over 4 kJ/mol lower. The largest fall in a barrier was 41 kJ/mol (13%). The reaction enthalpies moved by a mean of 0.1 kJ/mol (0.04%). That leaves out 1 whose repeat hadn't ended.", "products_less_reactants": {"enthalpy_at_298_K_kJ_per_mol": {"ωB97M-V": 209.2, "PBE0-D3(BJ)": 190.0, "r²SCAN-D4": 166.6, "ωB97M(2)": 209.7}, "agreement": "The 4 values agree on its sign. They span 43 kJ/mol, or 21% of ωB97M-V's.", "its_parts_kJ_per_mol": {"ωB97M-V electronic energy": 220.8, "spin–orbit shift": 0.0, "PBE0-D3(BJ) zero-point energy": -14.5, "heating to 298 K": 2.9}, "PBE0-D3(BJ)_entropy_at_298_K_J_per_mol_K": 247, "ωB97M-V_Gibbs_energy_at_1_bar_kJ_per_mol": {"298 K": 135, "500 K": 87, "700 K": 39}, "D3(BJ)_dispersion's_part_of_PBE0's_value_kJ_per_mol": 53.0}, "the_broken_bond_in_PBE0-D3(BJ)": {"ligand": "NiPr2", "distances_Å": {"As–N": 1.854}, "bond_order": 0.88, "relaxed_force_constant_N_per_m": 267, "ligand's_intrinsic_charge_e": -0.29, "ligand's_Bader_charge_e": -0.5, "electronic_energy_to_part_the_unrelaxed_fragments_kJ_per_mol": 249, "their_relaxation_afterwards_kJ_per_mol": {"the rest": -26, "the ligand": -22}}, "ceilings_on_the_rate": {"method": "A rough ceiling, as no path was searched: the equilibrium constant, times the rate at which the two products would rejoin if every collision of hard spheres 5 Å across did so, and at most kT/h. A barrier to rejoining, a change of spin or the need to line up makes the real rate lower, perhaps by powers of ten. It's the forward rate alone, in the high-pressure limit, so a small molecule at a reactor's pressure can be far slower, and a surface far faster. The rates aren't checked against measurements, and an error of 10 kJ/mol changes one 8-fold at 300 °C. The methods share their entropies, whose error can be tenfold too, and isn't in the spread.", "200 °C": {"log10_of_the_rate_per_s": {"ωB97M-V": -0.6, "PBE0-D3(BJ)": 1.5, "r²SCAN-D4": 4.1, "ωB97M(2)": -0.7}, "spread_across_methods_in_powers_of_ten": 4.8, "in_ωB97M-V": {"set_by": "the products' parting", "ΔH_kJ_per_mol": 207, "log10_of_the_prefactor_of_exp(−ΔH/RT)_per_s": 22.3}}, "300 °C": {"log10_of_the_rate_per_s": {"ωB97M-V": 3.3, "PBE0-D3(BJ)": 5.1, "r²SCAN-D4": 7.2, "ωB97M(2)": 3.3}, "spread_across_methods_in_powers_of_ten": 3.9, "in_ωB97M-V": {"set_by": "the products' parting", "ΔH_kJ_per_mol": 206, "log10_of_the_prefactor_of_exp(−ΔH/RT)_per_s": 22.1}}, "400 °C": {"log10_of_the_rate_per_s": {"ωB97M-V": 6.0, "PBE0-D3(BJ)": 7.5, "r²SCAN-D4": 9.4, "ωB97M(2)": 6.0}, "spread_across_methods_in_powers_of_ten": 3.3, "in_ωB97M-V": {"set_by": "the products' parting", "ΔH_kJ_per_mol": 205, "log10_of_the_prefactor_of_exp(−ΔH/RT)_per_s": 21.9}}}, "species": [{"species": "As(NiPr2)3", "name": "tris(diisopropylamino)arsine", "formula": "C18H42AsN3", "spin": "singlet", "starts_relaxed": {"by the learned potential": 76, "by DFT, until clearly higher": 1}, "in_PBE0-D3(BJ)": {"bonds_to_the_centre": [{"ligand": "NiPr2", "count": 3, "distances_Å": {"As–N": 1.854}, "bond_order": 0.88, "relaxed_force_constant_N_per_m": 267, "ligand's_intrinsic_charge_e": -0.29}], "angles_degrees": {"N–As–N": [102]}, "centre's_charge_e": {"intrinsic": 0.86, "Bader": 1.51}, "dipole_moment_D": 0.56, "highest_filled_level_eV": -5.22, "orbital_gap_eV": 5.0, "zero_point_energy_kJ_per_mol": 1539.9, "entropy_at_298_K_J_per_mol_K": 756, "strongest_harmonic_infrared_bands_[cm⁻¹,km/mol]": [[1237, 228], [3047, 194], [3054, 120], [3123, 362], [3139, 184]], "atoms_Å": "As 0.000 0.000 0.000; C 2.569 3.118 0.697; C 1.286 2.628 0.031; C 0.354 3.801 -0.256; N 0.666 1.544 0.781; C 0.089 1.898 2.078; C 0.497 0.917 3.168; C -1.428 2.075 2.071; H 2.364 3.593 1.659; H 3.065 3.861 0.068; H 3.260 2.294 0.872; H 1.563 2.209 -0.936; H 0.046 4.302 0.664; H 0.859 4.544 -0.878; H -0.537 3.461 -0.781; H 0.523 2.866 2.344; H 1.582 0.857 3.251; H 0.117 -0.084 2.952; H 0.092 1.223 4.136; H -1.741 2.777 1.299; H -1.927 1.121 1.886; H -1.776 2.447 3.037; C 3.724 -1.104 -1.311; C 2.879 -0.479 -0.204; C 3.615 -0.552 1.131; N 1.532 -1.030 -0.173; C 1.409 -2.424 0.253; C 0.507 -3.224 -0.676; C 0.967 -2.608 1.703; H 4.695 -0.609 -1.377; H 3.227 -1.023 -2.277; H 3.913 -2.163 -1.120; H 2.771 0.580 -0.440; H 4.589 -0.062 1.056; H 3.039 -0.057 1.912; H 3.794 -1.586 1.433; H 2.412 -2.852 0.167; H 0.463 -4.271 -0.367; H 0.870 -3.182 -1.703; H -0.512 -2.832 -0.660; H 1.603 -2.046 2.386; H -0.063 -2.268 1.839; H 1.006 -3.663 1.986; C 0.704 1.891 -3.571; C 0.750 0.594 -2.766; C 0.759 -0.611 -3.702; N -0.289 0.551 -1.747; C -1.666 0.432 -2.227; C -2.245 -0.980 -2.151; C -2.597 1.417 -1.535; H 1.549 1.943 -4.261; H 0.737 2.761 -2.915; H -0.207 1.958 -4.170; H 1.701 0.578 -2.233; H 1.601 -0.549 -4.395; H 0.847 -1.535 -3.133; H -0.153 -0.658 -4.302; H -1.639 0.710 -3.285; H -3.227 -1.018 -2.628; H -2.370 -1.290 -1.111; H -1.595 -1.702 -2.645; H -3.609 1.342 -1.938; H -2.247 2.441 -1.668; H -2.651 1.214 -0.464"}}, {"species": "As(NiPr2)2", "name": "bis(diisopropylamido)arsenic", "formula": "C12H28AsN2", "spin": "doublet", "⟨S²⟩_in_ωB97M-V": 0.754, "starts_relaxed": {"by the learned potential": 60, "by DFT, until clearly higher": 2}, "in_PBE0-D3(BJ)": {"bonds_to_the_centre": [{"ligand": "NiPr2", "count": 2, "distances_Å": {"As–N": 1.84}, "bond_order": 1.01, "relaxed_force_constant_N_per_m": 308, "ligand's_intrinsic_charge_e": -0.23}], "angles_degrees": {"N–As–N": [97]}, "centre's_charge_e": {"intrinsic": 0.45, "Bader": 0.92}, "centre's_intrinsic_spin_population": 0.75, "dipole_moment_D": 1.03, "highest_filled_level_eV": -4.45, "orbital_gap_eV": 2.82, "zero_point_energy_kJ_per_mol": 1022.8, "entropy_at_298_K_J_per_mol_K": 613, "strongest_harmonic_infrared_bands_[cm⁻¹,km/mol]": [[1229, 90], [1386, 102], [3041, 136], [3121, 227], [3131, 145]], "atoms_Å": "As 0.000 0.000 0.000; C 1.767 2.480 0.930; C 2.361 1.569 -0.140; C 3.372 0.604 0.464; N 1.354 0.849 -0.912; C 1.174 1.215 -2.312; C 0.690 2.651 -2.487; C 2.424 0.949 -3.140; H 2.552 3.055 1.426; H 1.252 1.897 1.698; H 1.049 3.177 0.495; H 2.896 2.209 -0.847; H 3.845 0.005 -0.315; H 2.872 -0.077 1.157; H 4.150 1.140 1.013; H 0.389 0.551 -2.682; H -0.233 2.812 -1.927; H 0.497 2.868 -3.540; H 1.434 3.369 -2.133; H 2.226 1.139 -4.197; H 2.750 -0.086 -3.032; H 3.252 1.598 -2.844; C -2.437 -1.050 -2.216; C -1.567 -1.946 -1.345; C -2.253 -2.250 -0.016; N -0.231 -1.382 -1.192; C 0.907 -2.202 -1.590; C 0.891 -2.521 -3.080; C 1.040 -3.470 -0.754; H -1.974 -0.895 -3.192; H -3.428 -1.484 -2.365; H -2.561 -0.073 -1.742; H -1.445 -2.899 -1.869; H -1.634 -2.900 0.603; H -3.214 -2.742 -0.182; H -2.447 -1.331 0.542; H 1.786 -1.582 -1.398; H 0.049 -3.164 -3.348; H 1.804 -3.049 -3.364; H 0.823 -1.609 -3.673; H 0.187 -4.137 -0.902; H 1.100 -3.222 0.307; H 1.941 -4.023 -1.030"}}, {"species": "NiPr2", "name": "diisopropylaminyl radical", "formula": "C6H14N", "smiles": "CC(C)[N]C(C)C", "spin": "doublet", "⟨S²⟩_in_ωB97M-V": 0.754}], "run_times": ["search over shapes, conformers and spins, with the learned potential OrbMol-v2, 3 runs (21 to 64 atoms): 61 to 799 s each on 4 vCPUs (AMD EPYC, Intel Xeon).", "PBE0-D3(BJ) relaxations and vibrations, in the DFT code (64 atoms): 877 s on 32 vCPUs (AMD EPYC).", "single points in four functionals, with PBE0's charges and bond orders, in the DFT code (64 atoms): 501 s on 32 vCPUs (AMD EPYC).", "PBE0-D3(BJ) relaxations and vibrations, in the DFT code (43 atoms): 1,012 s on 16 vCPUs (AMD EPYC).", "single points in four functionals, with PBE0's charges and bond orders, in the DFT code (43 atoms): 304 s on 16 vCPUs (AMD EPYC).", "PBE0-D3(BJ) relaxations and vibrations, in the DFT code (21 atoms): 71 s on 8 vCPUs (AMD EPYC).", "single points in four functionals, with PBE0's charges and bond orders, in the DFT code (21 atoms): 65 s on 8 vCPUs (AMD EPYC).", "PBE0-D3(BJ) single points of the two unrelaxed fragments, in the DFT code (43 atoms): 26 s on 16 vCPUs (AMD EPYC)."]}